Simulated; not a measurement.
{"formula": "La5Y2Sc", "space_group": "Pbam", "property": "electric field gradients and quadrupole couplings", "method": {"name": "r²SCAN", "program": "dft", "known_error": "In our tests on 74 crystals, none a known magnet or with a U, 83 quadrupole couplings lay typically 10% from the measured ones, but small ones can be far off, and in four salts with nearly degenerate d orbitals Fe's Mössbauer splittings were mostly 1.6 to 3 times too large."}, "notes": ["The gradients are for atoms at rest. Vzz is the tensor's principal value of largest size. A coupling is the size of eQVzz/h, for the isotope's tabulated quadrupole moment Q (Stone, IAEA, INDC(NDS)-0833, 2021). A site's number counts its element's sites in the structure's order.", "At La1, La2, La3 and Y, a coarser mesh of k-points may change the gradient by up to a quarter, or by 0.04 × 10²¹ V/m² where it is small.", "The remaining notes are on the crystal's structure and ground state.", "r²SCAN can give a metal moments that are too large, or that the real one lacks, and can choose the wrong order."], "caution": "Some of these results are doubtful; see the notes after them.", "structure": {"cell": {"a": 7.298, "b": 14.756, "c": 5.257}, "sites": [["La", "2a", 0, 0, 0], ["La", "4g", 0.0125, 0.2555, 0], ["La", "4h", 0.2405, 0.6206, 0.5], ["Y", "4h", 0.2468, 0.8788, 0.5], ["Sc", "2c", 0, 0.5, 0]], "relaxed_in": "r²SCAN", "starting_structure": "a calculated one from the Alexandria database"}, "values": {"sites": {"La1": {"Vzz_1e21_V_per_m2": -5.27, "asymmetry": 0.07, "isotope": "139La", "quadrupole_coupling_size_MHz": 26.3, "highest_NQR_line_MHz": 5.62}, "La2": {"Vzz_1e21_V_per_m2": 5.24, "asymmetry": 0.45, "isotope": "139La", "quadrupole_coupling_size_MHz": 26.1, "highest_NQR_line_MHz": 5.48}, "La3": {"Vzz_1e21_V_per_m2": -5.07, "asymmetry": 0.38, "isotope": "139La", "quadrupole_coupling_size_MHz": 25.3, "highest_NQR_line_MHz": 5.34}, "Y": {"Vzz_1e21_V_per_m2": 2.89, "asymmetry": 0.01}, "Sc": {"Vzz_1e21_V_per_m2": 1.54, "asymmetry": 0.33, "Vzz_axis": "at 49° to its shortest bond (to La)", "isotope": "45Sc", "quadrupole_coupling_size_MHz": 8.21, "highest_NQR_line_MHz": 1.74}}}, "ground_state": {"method": "r²SCAN", "program": "dft", "energy_above_hull_meV_per_atom": 46, "magnetic_order": "antiferromagnetic"}, "notes_on_the_results": {"notes": ["The run for the nuclei lost most of the crystal's weak moments, so its values aren't those of the magnetic state.", "The remaining notes are on the crystal's structure and ground state.", "In its magnetic order, a distortion shifts atoms by up to 0.03 Å, which is averaged out in the structure that is given."]}, "run_times": {"this_property": ["r²SCAN single point with electric field gradients, 2 runs (32 atoms, spin-polarised): 6.2 min (48 k-points) and 14 min (105 k-points) on 16 vCPUs (Intel Xeon)."]}}